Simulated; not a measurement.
{"material": "amorphous Lu₀.₉Hf₀.₁O₀.₉₄N₀.₄ on 4H-SiC", "family": "amorphous insulators on GaN and silicon carbide", "design": {"channel": "4H-SiC", "host": "Lu", "guest": "Hf", "share": 0.1, "nitrogen": 0.3}, "what": "one cell of amorphous Lu₀.₉Hf₀.₁O₀.₉₄N₀.₄", "formula": "Hf4Lu39N17O41", "method": "Quenched from the melt with the learned potential PET-MAD, which also gave the vibrations, and relaxed with its cell in r²SCAN (our DFT code). The gap with vibrations is from one snapshot, so its difference from the gap at rest is noisy. A gap is at Γ. It passes over one filled level for every 20 anions, and up to as many empty ones that are spread over fewer than ten atoms. The optical permittivity is from r²SCAN in VASP.", "check_against_measurements": {"summary": "Barriers for holes were compared with 18 photoemission values from three groups, mostly of simple oxides on GaN. A change of insulator within one group's values was 0.63 eV off, against 1.03 eV for predicting no change, but among the metal oxides alone it was hardly better than predicting no change. Barriers for electrons failed the same check (1.6 eV off, no better than no change), and oxynitrides, the interface's own dipole and the other properties are unchecked.", "properties": {"barrier for holes": {"bar": "missed, with an error in a change of 0.63 eV, where 0.5 was allowed and predicting no change gives 1.03", "least_change_taken_as_resolved": "0.65 eV"}}, "failed": {"barrier for electrons": "an error in a change of 1.63 eV, against a bar of 0.50 and 1.60 for predicting no change"}}, "known_limit": "Against 12 measured cases on GaN and SiC, ten of this method's conduction edges were within about 0.8 eV, as often high as low. MgO's was about 3 eV too low, and that of an oxide of Al and Ti 1.5 eV too high. So a change in the barrier for electrons between insulators was no better than predicting none.", "caveats": ["By our own rule, a cell is partly crystallised if its cations' strongest Bragg peak is over half a perfect crystal's. Glassy ones have 0.15 to 0.4 of it, and some lie between.", "The hybrid's gaps of these glasses can miss those of real films by about 2 eV either way. Silica's is 9.9 eV against a measured 8.9 (Afanas'ev and Stesmans, 2000), and MgO's barriers on GaN are 2.3 eV for holes and 0.1 for electrons, against a measured 1.2 and 2.8 (Supardan and colleagues, 2019)."], "quench_ps": 14.7, "partly_crystallised": true, "density_g_cm3": 9.635, "optical_permittivity_zz": 4.528, "gap_ev": {"r2scan": 2.724, "hse06": 3.53, "dielectric_dependent_pbe0": 4.021, "dielectric_dependent_pbe0_with_vibrations": 3.709}, "cations": {"Hf": {"anions_around": 5.5, "median_bond_angstrom": 2.107}, "Lu": {"anions_around": 5.744, "median_bond_angstrom": 2.243}}, "largest_force_left_ev_angstrom": 0.034, "structure_from_learned_potential": {"lattice_angstrom": [[11.35, 0.0, 0.0], [0.0, 11.35, 0.0], [0.0, 0.0, 11.35]], "sites_fractional": [["Hf", 0.3647, 0.359, 0.3303], ["Lu", 0.9213, 0.6416, 0.2085], ["Lu", 0.13, 0.6362, 0.9993], ["N", 0.454, 0.2371, 0.7277], ["Lu", 0.6345, 0.1355, 0.0527], ["O", 0.9124, 0.4043, 0.5894], ["N", 0.1481, 0.4273, 0.729], ["Lu", 0.4006, 0.8765, 0.7051], ["O", 0.18, 0.1656, 0.5555], ["Lu", 0.9129, 0.7742, 0.7509], ["O", 0.7206, 0.2796, 0.3673], ["Lu", 0.1402, 0.112, 0.3756], ["Lu", 0.4152, 0.3856, 0.6066], ["N", 0.2819, 0.7482, 0.3467], ["N", 0.5471, 0.7503, 0.6397], ["Lu", 0.3629, 0.1249, 0.5655], ["O", 0.7316, 0.523, 0.4215], ["Lu", 0.5844, 0.6221, 0.4977], ["Hf", 0.1416, 0.3452, 0.8856], ["Lu", 0.8628, 0.3993, 0.0381], ["Lu", 0.2024, 0.8439, 0.1803], ["Lu", 0.6592, 0.8785, 0.5524], ["O", 0.9551, 0.7362, 0.3852], ["O", 0.3295, 0.0569, 0.3786], ["O", 0.7641, 0.9946, 0.421], ["O", 0.0307, 0.6354, 0.8344], ["O", 0.5686, 0.7266, 0.896], ["Lu", 0.185, 0.6277, 0.7156], ["Lu", 0.6208, 0.366, 0.8199], ["O", 0.4726, 0.266, 0.4536], ["Lu", 0.3946, 0.3824, 0.0381], ["Lu", 0.6939, 0.6255, 0.9903], ["Lu", 0.6653, 0.881, 0.8635], ["O", 0.7241, 0.1871, 0.5921], ["Lu", 0.6663, 0.4315, 0.2533], ["N", 0.1175, 0.6095, 0.5341], ["Lu", 0.868, 0.2129, 0.2617], ["Lu", 0.1006, 0.3395, 0.5639], ["O", 0.5802, 0.7885, 0.3888], ["Lu", 0.4117, 0.8066, 0.9808], ["O", 0.1616, 0.0282, 0.2058], ["N", 0.3243, 0.7301, 0.8194], ["Lu", 0.4038, 0.6367, 0.2263], ["O", 0.0073, 0.4911, 0.3141], ["O", 0.8583, 0.6359, 0.6483], ["N", 0.2651, 0.3878, 0.477], ["O", 0.4821, 0.4345, 0.1944], ["Lu", 0.4044, 0.8867, 0.4201], ["Lu", 0.605, 0.1261, 0.406], ["O", 0.8152, 0.7643, 0.9222], ["N", 0.5534, 0.0544, 0.2344], ["N", 0.766, 0.5382, 0.1404], ["Lu", 0.737, 0.3666, 0.5348], ["Lu", 0.077, 0.1239, 0.0721], ["Lu", 0.6022, 0.1096, 0.7196], ["O", 0.075, 0.8212, 0.6733], ["O", 0.999, 0.2841, 0.1478], ["Lu", 0.1204, 0.7995, 0.4812], ["Lu", 0.8872, 0.0999, 0.5341], ["N", 0.0334, 0.9752, 0.4639], ["N", 0.2128, 0.4459, 0.0194], ["O", 0.7659, 0.4847, 0.8793], ["O", 0.9783, 0.22, 0.4179], ["N", 0.6968, 0.1956, 0.8704], ["O", 0.4522, 0.2016, 0.033], ["O", 0.4562, 0.5373, 0.3979], ["O", 0.0074, 0.5213, 0.0851], ["Lu", 0.9065, 0.9102, 0.3293], ["N", 0.5036, 0.9776, 0.842], ["Lu", 0.8855, 0.1609, 0.8423], ["Hf", 0.1248, 0.4159, 0.1894], ["O", 0.8041, 0.8072, 0.2038], ["Lu", 0.4753, 0.6236, 0.7697], ["N", 0.5217, 0.0075, 0.553], ["Lu", 0.8904, 0.8905, 0.0515], ["O", 0.9157, 0.0461, 0.1933], ["O", 0.2895, 0.0368, 0.7281], ["O", 0.9776, 0.1173, 0.6907], ["Lu", 0.1227, 0.0049, 0.6554], ["O", 0.2781, 0.8902, 0.5562], ["O", 0.5948, 0.457, 0.64], ["Lu", 0.9291, 0.4866, 0.7643], ["O", 0.2917, 0.7016, 0.0866], ["O", 0.3565, 0.5682, 0.6199], ["O", 0.7701, 0.9216, 0.7056], ["N", 0.0399, 0.774, 0.1122], ["Lu", 0.371, 0.1165, 0.8737], ["O", 0.5046, 0.4758, 0.9129], ["N", 0.2558, 0.2699, 0.2224], ["Hf", 0.268, 0.5709, 0.4536], ["O", 0.6995, 0.9552, 0.036], ["O", 0.2012, 0.1843, 0.9372], ["Lu", 0.3657, 0.0951, 0.1851], ["O", 0.2606, 0.5088, 0.2729], ["O", 0.3302, 0.9522, 0.0664], ["N", 0.9652, 0.327, 0.888], ["Lu", 0.6299, 0.873, 0.2107], ["O", 0.74, 0.2803, 0.1323], ["O", 0.9667, 0.0328, 0.9502], ["Lu", 0.934, 0.574, 0.4784], ["O", 0.5313, 0.7389, 0.1285]]}, "structure_after_r2scan": {"lattice_angstrom": [[11.165, -0.154, 0.143], [-0.154, 11.318, 0.173], [0.143, 0.173, 11.506]], "sites_fractional": [["Hf", 0.368, 0.3619, 0.3383], ["Lu", 0.9232, 0.6446, 0.2067], ["Lu", 0.1381, 0.6423, 0.9891], ["N", 0.4591, 0.2303, 0.7322], ["Lu", 0.6429, 0.1355, 0.0532], ["O", 0.9001, 0.3994, 0.5942], ["N", 0.1995, 0.4105, 0.7235], ["Lu", 0.3988, 0.8726, 0.7036], ["O", 0.1896, 0.1626, 0.5539], ["Lu", 0.9081, 0.7667, 0.7487], ["O", 0.7214, 0.2821, 0.3685], ["Lu", 0.148, 0.1162, 0.3777], ["Lu", 0.3765, 0.3869, 0.6269], ["N", 0.2803, 0.7517, 0.3454], ["N", 0.5454, 0.7492, 0.6411], ["Lu", 0.3715, 0.1229, 0.5722], ["O", 0.7201, 0.5233, 0.4267], ["Lu", 0.5654, 0.6176, 0.5048], ["Hf", 0.1499, 0.3513, 0.8857], ["Lu", 0.8662, 0.404, 0.0382], ["Lu", 0.2039, 0.8442, 0.1768], ["Lu", 0.6616, 0.8747, 0.551], ["O", 0.9548, 0.7369, 0.3831], ["O", 0.3407, 0.0642, 0.3789], ["O", 0.7652, 0.0026, 0.4132], ["O", 0.0298, 0.6179, 0.8272], ["O", 0.5692, 0.7248, 0.8899], ["Lu", 0.1882, 0.6192, 0.7111], ["Lu", 0.6013, 0.3571, 0.8247], ["O", 0.4736, 0.2688, 0.4569], ["Lu", 0.3887, 0.3733, 0.0525], ["Lu", 0.6784, 0.6155, 0.994], ["Lu", 0.6719, 0.8821, 0.8634], ["O", 0.7207, 0.1815, 0.5847], ["Lu", 0.6661, 0.435, 0.2597], ["N", 0.1101, 0.6083, 0.5387], ["Lu", 0.8697, 0.2123, 0.2648], ["Lu", 0.0916, 0.3238, 0.5759], ["O", 0.5775, 0.7892, 0.3889], ["Lu", 0.4149, 0.8092, 0.9747], ["O", 0.1686, 0.0281, 0.2114], ["N", 0.3185, 0.7205, 0.8225], ["Lu", 0.4058, 0.6385, 0.2241], ["O", 0.0028, 0.4931, 0.3133], ["O", 0.8495, 0.6346, 0.6455], ["N", 0.2527, 0.3879, 0.4745], ["O", 0.4854, 0.4406, 0.1938], ["Lu", 0.4039, 0.8895, 0.419], ["Lu", 0.6029, 0.1243, 0.4027], ["O", 0.8163, 0.7618, 0.9226], ["N", 0.5569, 0.0508, 0.2323], ["N", 0.7678, 0.5399, 0.1402], ["Lu", 0.717, 0.364, 0.5387], ["Lu", 0.0791, 0.1237, 0.0785], ["Lu", 0.6055, 0.1056, 0.7219], ["O", 0.0721, 0.822, 0.6753], ["O", 0.0038, 0.285, 0.146], ["Lu", 0.1163, 0.8019, 0.4861], ["Lu", 0.8854, 0.0984, 0.5353], ["N", 0.0313, 0.9768, 0.466], ["N", 0.2142, 0.4521, 0.0164], ["O", 0.7573, 0.4803, 0.8847], ["O", 0.9838, 0.2207, 0.4176], ["N", 0.7012, 0.1927, 0.8664], ["O", 0.4625, 0.2008, 0.0296], ["O", 0.4494, 0.537, 0.3882], ["O", 0.0116, 0.5272, 0.0867], ["Lu", 0.9087, 0.9139, 0.3286], ["N", 0.5017, 0.966, 0.8423], ["Lu", 0.8932, 0.1674, 0.8392], ["Hf", 0.1249, 0.4213, 0.1871], ["O", 0.8088, 0.8103, 0.2051], ["Lu", 0.476, 0.6184, 0.7734], ["N", 0.5237, 0.0025, 0.5559], ["Lu", 0.8933, 0.8894, 0.0464], ["O", 0.9194, 0.0494, 0.1909], ["O", 0.2853, 0.032, 0.7366], ["O", 0.9871, 0.1417, 0.6812], ["Lu", 0.1215, 0.0064, 0.6575], ["O", 0.2756, 0.8965, 0.5563], ["O", 0.5787, 0.4593, 0.6537], ["Lu", 0.9053, 0.4862, 0.7636], ["O", 0.2931, 0.7051, 0.0876], ["O", 0.3604, 0.5787, 0.6012], ["O", 0.7786, 0.9222, 0.7004], ["N", 0.0444, 0.7784, 0.1012], ["Lu", 0.3691, 0.1037, 0.883], ["O", 0.5049, 0.4762, 0.9254], ["N", 0.2683, 0.2751, 0.2171], ["Hf", 0.2574, 0.5719, 0.4454], ["O", 0.7032, 0.9549, 0.0336], ["O", 0.2079, 0.196, 0.9454], ["Lu", 0.3693, 0.0966, 0.1839], ["O", 0.2576, 0.5109, 0.27], ["O", 0.3311, 0.9608, 0.0544], ["N", 0.9692, 0.3369, 0.8811], ["Lu", 0.6325, 0.8709, 0.2091], ["O", 0.7449, 0.2789, 0.1338], ["O", 0.9724, 0.0409, 0.9493], ["Lu", 0.9283, 0.5696, 0.4764], ["O", 0.5381, 0.7382, 0.1196]]}, "run_times": ["r²SCAN and HSE06 on the channel's crystal in our DFT code (8 atoms): 8 s on 16 vCPUs (Intel Xeon).", "melt, quench and vibrations of the glass with PET-MAD, 6 runs (101 atoms): 1,568 to 1,692 s each on 4 vCPUs (AMD EPYC).", "r²SCAN relaxation of the glass in our DFT code, 6 runs (101 atoms): 495 to 1,159 s each on 16 vCPUs (AMD EPYC, Intel Xeon).", "levels of the glass in our DFT code, once with HSE06 and twice with dielectric-dependent PBE0, 6 runs (101 atoms): 667 to 1,086 s each on 16 vCPUs (AMD EPYC, Intel Xeon).", "melt and quench of the insulator on the channel with PET-MAD, 10 runs (277 atoms): 819 to 1,585 s each on 16 vCPUs (AMD EPYC, Intel Xeon).", "r²SCAN relaxation of the stack in our DFT code, 10 runs (373 atoms): 244 to 989 s each on 16 vCPUs (AMD EPYC, Intel Xeon)."]}